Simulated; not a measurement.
{"material": "amorphous Ti₀.₆B₀.₄O₁.₃₁N₀.₃₃ on GaN", "family": "amorphous insulators on GaN and silicon carbide", "design": {"channel": "GaN", "host": "Ti", "guest": "B", "share": 0.4, "nitrogen": 0.2}, "what": "one cell of amorphous Ti₀.₆B₀.₄O₁.₃₁N₀.₃₃", "formula": "Ti27B18N14O60", "method": "Quenched from the melt with the learned potential PET-MAD, which also gave the vibrations, and relaxed with its cell in r²SCAN (our DFT code). The gap with vibrations is from one snapshot, so its difference from the gap at rest is noisy. A gap is at Γ. It passes over one filled level for every 20 anions, and up to as many empty ones that are spread over fewer than ten atoms. The optical permittivity is from r²SCAN in VASP.", "check_against_measurements": {"summary": "Barriers for holes were compared with 18 photoemission values from three groups, mostly of simple oxides on GaN. A change of insulator within one group's values was 0.63 eV off, against 1.03 eV for predicting no change, but among the metal oxides alone it was hardly better than predicting no change. Barriers for electrons failed the same check (1.6 eV off, no better than no change), and oxynitrides, the interface's own dipole and the other properties are unchecked.", "properties": {"barrier for holes": {"bar": "missed, with an error in a change of 0.63 eV, where 0.5 was allowed and predicting no change gives 1.03", "least_change_taken_as_resolved": "0.65 eV"}}, "failed": {"barrier for electrons": "an error in a change of 1.63 eV, against a bar of 0.50 and 1.60 for predicting no change"}}, "known_limit": "Against 12 measured cases on GaN and SiC, ten of this method's conduction edges were within about 0.8 eV, as often high as low. MgO's was about 3 eV too low, and that of an oxide of Al and Ti 1.5 eV too high. So a change in the barrier for electrons between insulators was no better than predicting none.", "caveats": ["By our own rule, a cell is partly crystallised if its cations' strongest Bragg peak is over half a perfect crystal's. Glassy ones have 0.15 to 0.4 of it, and some lie between.", "The hybrid's gaps of these glasses can miss those of real films by about 2 eV either way. Silica's is 9.9 eV against a measured 8.9 (Afanas'ev and Stesmans, 2000), and MgO's barriers on GaN are 2.3 eV for holes and 0.1 for electrons, against a measured 1.2 and 2.8 (Supardan and colleagues, 2019)."], "quench_ps": 14.4, "partly_crystallised": false, "density_g_cm3": 2.878, "optical_permittivity_zz": 4.06, "gap_ev": {"r2scan": 2.863, "hse06": 3.881, "dielectric_dependent_pbe0": 4.614, "dielectric_dependent_pbe0_with_vibrations": 4.44}, "cations": {"B": {"anions_around": 3.0, "median_bond_angstrom": 1.39}, "Ti": {"anions_around": 5.111, "median_bond_angstrom": 1.919}}, "largest_force_left_ev_angstrom": 0.119, "structure_from_learned_potential": {"lattice_angstrom": [[11.552, 0.0, 0.0], [0.0, 11.552, 0.0], [0.0, 0.0, 11.552]], "sites_fractional": [["O", 0.6224, 0.0275, 0.2246], ["B", 0.1948, 0.312, 0.2006], ["Ti", 0.9845, 0.2073, 0.5648], ["B", 0.0336, 0.0384, 0.9469], ["Ti", 0.3013, 0.5316, 0.2554], ["O", 0.9795, 0.8394, 0.7901], ["O", 0.065, 0.6468, 0.5186], ["O", 0.5374, 0.2805, 0.3928], ["O", 0.2663, 0.285, 0.1101], ["Ti", 0.1998, 0.9424, 0.0613], ["N", 0.9257, 0.6141, 0.7629], ["Ti", 0.557, 0.399, 0.6912], ["O", 0.4696, 0.514, 0.2901], ["N", 0.6347, 0.6087, 0.402], ["Ti", 0.8866, 0.7599, 0.884], ["Ti", 0.5755, 0.4406, 0.4032], ["O", 0.5587, 0.9014, 0.6295], ["B", 0.6524, 0.6848, 0.0689], ["N", 0.3453, 0.95, 0.9958], ["Ti", 0.8508, 0.7594, 0.2317], ["O", 0.4563, 0.7635, 0.3178], ["N", 0.8275, 0.781, 0.3888], ["O", 0.1817, 0.0546, 0.4679], ["O", 0.5452, 0.7705, 0.8178], ["O", 0.9561, 0.0504, 0.8579], ["N", 0.3871, 0.1132, 0.3481], ["Ti", 0.6314, 0.4855, 0.9765], ["O", 0.5786, 0.5983, 0.1086], ["Ti", 0.4465, 0.1653, 0.7298], ["N", 0.9241, 0.0593, 0.5732], ["O", 0.1628, 0.7559, 0.6706], ["O", 0.2455, 0.6292, 0.3626], ["Ti", 0.5549, 0.1322, 0.3568], ["O", 0.944, 0.8535, 0.5838], ["O", 0.8529, 0.433, 0.673], ["O", 0.1914, 0.8494, 0.4499], ["O", 0.4922, 0.924, 0.4358], ["O", 0.7602, 0.0913, 0.0925], ["B", 0.5132, 0.9863, 0.5419], ["Ti", 0.9998, 0.9976, 0.7137], ["O", 0.8459, 0.8761, 0.0014], ["O", 0.3927, 0.3881, 0.7239], ["Ti", 0.0922, 0.6561, 0.0922], ["Ti", 0.7579, 0.1069, 0.5663], ["Ti", 0.398, 0.2749, 0.0198], ["O", 0.1505, 0.0685, 0.9281], ["B", 0.1366, 0.9499, 0.4274], ["B", 0.9971, 0.5785, 0.8617], ["Ti", 0.7919, 0.6295, 0.4236], ["O", 0.838, 0.5904, 0.2702], ["O", 0.6796, 0.4181, 0.5621], ["O", 0.0202, 0.2449, 0.4136], ["O", 0.2501, 0.997, 0.2151], ["B", 0.4143, 0.5537, 0.5889], ["O", 0.4155, 0.0525, 0.5888], ["N", 0.5761, 0.2458, 0.6977], ["Ti", 0.7017, 0.9316, 0.0936], ["B", 0.7031, 0.1108, 0.1897], ["O", 0.158, 0.3082, 0.8613], ["O", 0.0337, 0.9558, 0.3699], ["O", 0.1332, 0.4017, 0.68], ["O", 0.6179, 0.9449, 0.9632], ["B", 0.6536, 0.7364, 0.8565], ["B", 0.4463, 0.8164, 0.4247], ["O", 0.295, 0.5544, 0.5795], ["B", 0.2156, 0.8559, 0.7097], ["Ti", 0.458, 0.0422, 0.9621], ["N", 0.0232, 0.9858, 0.0564], ["O", 0.7801, 0.0295, 0.4227], ["O", 0.0685, 0.4851, 0.862], ["O", 0.4776, 0.1573, 0.0795], ["Ti", 0.2045, 0.1697, 0.8123], ["O", 0.7379, 0.0305, 0.7108], ["Ti", 0.3035, 0.1427, 0.5023], ["O", 0.1608, 0.9597, 0.7143], ["Ti", 0.4564, 0.7767, 0.6803], ["B", 0.9203, 0.9313, 0.0848], ["N", 0.9914, 0.6576, 0.9563], ["O", 0.7386, 0.7984, 0.7962], ["O", 0.0922, 0.2559, 0.2193], ["O", 0.2287, 0.3967, 0.2766], ["O", 0.6302, 0.4584, 0.8209], ["Ti", 0.8737, 0.4613, 0.1713], ["O", 0.8442, 0.6183, 0.5792], ["B", 0.0032, 0.2696, 0.2986], ["B", 0.7821, 0.3693, 0.5983], ["O", 0.8638, 0.9215, 0.1914], ["B", 0.1169, 0.4, 0.7984], ["N", 0.3656, 0.1788, 0.8823], ["B", 0.7727, 0.3028, 0.2866], ["O", 0.4696, 0.4631, 0.5327], ["O", 0.002, 0.7312, 0.1952], ["O", 0.1724, 0.7923, 0.0536], ["O", 0.5949, 0.0809, 0.5067], ["Ti", 0.2115, 0.6965, 0.4968], ["O", 0.7113, 0.3983, 0.3181], ["O", 0.0092, 0.5028, 0.1283], ["Ti", 0.2791, 0.3844, 0.6158], ["O", 0.7058, 0.2016, 0.2689], ["O", 0.2797, 0.2989, 0.4837], ["O", 0.5024, 0.3944, 0.0103], ["N", 0.8226, 0.2561, 0.5687], ["Ti", 0.6381, 0.939, 0.7792], ["O", 0.239, 0.5835, 0.1268], ["N", 0.8919, 0.3142, 0.2574], ["B", 0.8672, 0.5498, 0.6739], ["O", 0.0687, 0.1611, 0.6978], ["O", 0.4768, 0.617, 0.6653], ["B", 0.3201, 0.0537, 0.2756], ["O", 0.3955, 0.7625, 0.5186], ["O", 0.5096, 0.0316, 0.7995], ["O", 0.7638, 0.4447, 0.0523], ["Ti", 0.8982, 0.9313, 0.4446], ["O", 0.3303, 0.845, 0.7368], ["Ti", 0.0006, 0.7228, 0.6444], ["Ti", 0.5625, 0.6588, 0.2699], ["N", 0.6896, 0.667, 0.951], ["O", 0.2879, 0.199, 0.6677], ["N", 0.6838, 0.7676, 0.159]]}, "structure_after_r2scan": {"lattice_angstrom": [[11.623, 0.073, -0.064], [0.073, 11.848, -0.475], [-0.064, -0.475, 11.094]], "sites_fractional": [["O", 0.6376, 0.0402, 0.2422], ["B", 0.207, 0.3406, 0.2507], ["Ti", 0.9667, 0.1929, 0.5664], ["B", 0.032, 0.0515, 0.9409], ["Ti", 0.3142, 0.5232, 0.2486], ["O", 0.9666, 0.8174, 0.7874], ["O", 0.0688, 0.645, 0.4923], ["O", 0.5322, 0.2943, 0.3398], ["O", 0.3001, 0.3339, 0.1722], ["Ti", 0.1928, 0.9096, 0.0742], ["N", 0.9226, 0.6048, 0.763], ["Ti", 0.532, 0.3977, 0.6889], ["O", 0.4833, 0.5154, 0.2699], ["N", 0.6513, 0.6022, 0.3878], ["Ti", 0.8555, 0.7561, 0.8871], ["Ti", 0.5847, 0.4426, 0.3937], ["O", 0.5519, 0.9164, 0.6058], ["B", 0.6678, 0.686, 0.0456], ["N", 0.3179, 0.9522, 0.9945], ["Ti", 0.8937, 0.7207, 0.2036], ["O", 0.4787, 0.7615, 0.2962], ["N", 0.8548, 0.7451, 0.3665], ["O", 0.1657, 0.0577, 0.4874], ["O", 0.5378, 0.8018, 0.8049], ["O", 0.9484, 0.0445, 0.8503], ["N", 0.36, 0.1257, 0.3622], ["Ti", 0.6384, 0.4456, 0.9834], ["O", 0.6085, 0.5881, 0.0753], ["Ti", 0.4273, 0.1539, 0.7645], ["N", 0.9191, 0.0446, 0.574], ["O", 0.1546, 0.75, 0.6675], ["O", 0.2683, 0.6529, 0.3321], ["Ti", 0.5218, 0.1445, 0.3224], ["O", 0.9296, 0.8307, 0.5797], ["O", 0.8391, 0.4241, 0.6693], ["O", 0.1887, 0.8569, 0.4622], ["O", 0.4741, 0.937, 0.4095], ["O", 0.8071, 0.0575, 0.1451], ["B", 0.5029, 0.0041, 0.5198], ["Ti", 0.9727, 0.9575, 0.7119], ["O", 0.8388, 0.8937, 0.9914], ["O", 0.3681, 0.4295, 0.7099], ["Ti", 0.1129, 0.6215, 0.0771], ["Ti", 0.7453, 0.0924, 0.5427], ["Ti", 0.4174, 0.2648, 0.0764], ["O", 0.1131, 0.1342, 0.9365], ["B", 0.1302, 0.9518, 0.4387], ["B", 0.982, 0.5994, 0.8784], ["Ti", 0.812, 0.6, 0.3949], ["O", 0.8487, 0.561, 0.2295], ["O", 0.6589, 0.3954, 0.5666], ["O", 0.0147, 0.2357, 0.421], ["O", 0.2414, 0.9728, 0.237], ["B", 0.4196, 0.5713, 0.57], ["O", 0.4115, 0.061, 0.5898], ["N", 0.5269, 0.2532, 0.7149], ["Ti", 0.7058, 0.9224, 0.1143], ["B", 0.7385, 0.1022, 0.2314], ["O", 0.1752, 0.369, 0.8736], ["O", 0.0317, 0.9466, 0.3717], ["O", 0.1313, 0.4622, 0.6948], ["O", 0.5928, 0.9461, 0.017], ["B", 0.6463, 0.7641, 0.833], ["B", 0.4495, 0.8252, 0.4003], ["O", 0.3015, 0.5805, 0.551], ["B", 0.1986, 0.8553, 0.7023], ["Ti", 0.4446, 0.0326, 0.9917], ["N", 0.0389, 0.9726, 0.0324], ["O", 0.7693, 0.9803, 0.4151], ["O", 0.0922, 0.5516, 0.8888], ["O", 0.4654, 0.1344, 0.1445], ["Ti", 0.1584, 0.2205, 0.8186], ["O", 0.7198, 0.0505, 0.6968], ["Ti", 0.2867, 0.1457, 0.5283], ["O", 0.1306, 0.9505, 0.7125], ["Ti", 0.4455, 0.7967, 0.6603], ["B", 0.9369, 0.9187, 0.0681], ["N", 0.9435, 0.6649, 0.9851], ["O", 0.729, 0.82, 0.7665], ["O", 0.1204, 0.2655, 0.2451], ["O", 0.2112, 0.4358, 0.3301], ["O", 0.6058, 0.4574, 0.8266], ["Ti", 0.9011, 0.4301, 0.1379], ["O", 0.8627, 0.5892, 0.5613], ["B", 0.0167, 0.2709, 0.3072], ["B", 0.7665, 0.3535, 0.5969], ["O", 0.9229, 0.8694, 0.1743], ["B", 0.1349, 0.458, 0.8173], ["N", 0.3828, 0.1838, 0.9348], ["B", 0.8007, 0.3033, 0.3056], ["O", 0.4705, 0.4743, 0.5165], ["O", 0.0455, 0.6746, 0.2133], ["O", 0.1744, 0.7601, 0.0431], ["O", 0.5817, 0.093, 0.4841], ["Ti", 0.208, 0.7036, 0.4747], ["O", 0.7415, 0.3993, 0.3474], ["O", 0.0335, 0.4674, 0.0922], ["Ti", 0.259, 0.4328, 0.6016], ["O", 0.7441, 0.2006, 0.306], ["O", 0.2592, 0.2961, 0.519], ["O", 0.5414, 0.353, 0.0484], ["N", 0.8071, 0.241, 0.5626], ["Ti", 0.6295, 0.9499, 0.752], ["O", 0.257, 0.5544, 0.107], ["N", 0.9132, 0.3147, 0.2538], ["B", 0.8691, 0.5339, 0.6667], ["O", 0.0455, 0.2282, 0.7101], ["O", 0.478, 0.6418, 0.6486], ["B", 0.2998, 0.0489, 0.2946], ["O", 0.4005, 0.7777, 0.496], ["O", 0.5085, 0.0288, 0.825], ["O", 0.7848, 0.4094, 0.0196], ["Ti", 0.8991, 0.9024, 0.436], ["O", 0.3153, 0.8598, 0.7202], ["Ti", 0.9963, 0.7043, 0.6383], ["Ti", 0.5816, 0.6522, 0.252], ["N", 0.6947, 0.7029, 0.9231], ["O", 0.2723, 0.1762, 0.7087], ["N", 0.699, 0.7574, 0.1517]]}, "run_times": ["r²SCAN and HSE06 on the channel's crystal in our DFT code (4 atoms): 11 s on 16 vCPUs (Intel Xeon).", "melt, quench and vibrations of the glass with PET-MAD, 6 runs (119 atoms): 1,343 to 1,456 s each on 4 vCPUs (Intel Xeon).", "r²SCAN relaxation of the glass in our DFT code, 6 runs (119 atoms): 259 to 943 s each on 16 vCPUs (AMD EPYC, Intel Xeon).", "levels of the glass in our DFT code, once with HSE06 and twice with dielectric-dependent PBE0, 6 runs (119 atoms): 403 to 967 s each on 16 vCPUs (AMD EPYC, Intel Xeon).", "melt and quench of the insulator on the channel with PET-MAD, 10 runs (300 atoms): 793 to 1,787 s each on 16 vCPUs (AMD EPYC, Intel Xeon).", "r²SCAN relaxation of the stack in our DFT code, 10 runs (390 atoms): 435 to 872 s each on 16 vCPUs (AMD EPYC, Intel Xeon)."]}